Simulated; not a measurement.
{"material": "Ti₂Pd on diamond(001)", "family": "contacts to diamond", "design": {"semiconductor": "diamond", "face": "(001)", "contact": "Ti2Pd", "termination": null}, "name": "Ti₂Pd on diamond(001)", "semiconductor": "diamond", "semiconductor_face": "(001)", "contact": "Ti2Pd", "contact_structure": "relaxed from COD 1522585", "contact_space_group": "I4/mmm", "spin": "none, so any magnetic order is left out", "terminating_element": null, "segregated_element": null, "method": "Periodic cells of alternating semiconductor and contact, each with two interfaces and its own orientation of the contact, which takes the strain. The learned potential PET-MAD chose each cell's endings and arrangement. Our DFT code then relaxed all but the semiconductor's middle in r²SCAN (PAW, 480 eV). A barrier joins r²SCAN's Fermi level to the bulk's HSE06 band edges through the electrostatic potential in that middle, with spin–orbit coupling in the valence edge. It and the interface energy are means of the cell's two interfaces. The interface energy is against the bulk semiconductor and the strained contact, whose strain energy is the learned potential's, at the chemical potentials given, which are in the middle of any range that is left free, and against the pure element for any added atoms. That with no reservoir has each cell at the potentials that favour it least, of those that the two crystals allow. A relaxation has settled once its forces are under 0.12 eV/Å and the next step promises under 0.03 eV, or once they are under 0.35 eV/Å and two steps have gained under 0.03 eV.", "check_against_measurements": {"summary": "This method failed its comparison with measurements on such contacts. Against published hole barriers of 38 contacts on bare or terminated diamond, it was 0.62 eV off (root mean square), and 0.31 eV too high on average. The difference between two contacts or terminations was 0.66 eV off, which ties with the 0.67 eV of predicting none. Compounds and interface energies are unchecked. That comparison came before terminated faces were made to keep their order, and a rerun of most of those cases was no better. The calculated gap is 5.30 eV, against a measured 5.47 (as quoted by Baumann and Nemanich, Journal of Applied Physics 83, 2072, 1998). So these values are this method's, and aren't known to be a real contact's.", "properties": {}}, "notes": ["every interface is clean and at 0 K; the search lets the outer 3 to 4 Å of each crystal mix, which for a reactive metal can take up most or all of the contact, as that may be only 11 Å thick", "the search is short and can miss the lowest arrangement, and the barriers have no image lowering or band bending", "the k-mesh is shifted to leave out the zone's centre, so states at a band's very edge aren't sampled; a negative barrier means that the Fermi level lies in the band, and its size is rough", "VASP supplied the band edges' small steps from the k-mesh to the true extrema, and the spin–orbit shift"], "caution": "Some of these results are doubtful; see the notes after them.", "electron_barrier_eV": 3.63, "hole_barrier_eV": 1.66, "hse06_band_gap_eV": 5.3, "interface_energy_J_per_m2": 2.75, "interface_energy_with_no_reservoir_J_per_m2": 3.14, "values_are": "means over the cells", "cells_without_a_result": 0, "barrier_standard_error_eV": 0.2, "barrier_standard_error_is": "from the difference between a cell's two interfaces", "chemical_potentials_against_the_elements_eV": {"C": 0.0, "Ti": -0.35, "Pd": -0.7}, "cells": [{"contact_face": "(001)", "contact_strains_percent": [2.7, 2.7], "area_angstrom2": 50.7, "formula": "C164Pd15Ti37", "electron_barrier_eV": 3.63, "hole_barrier_eV": 1.66, "interface_energy_J_per_m2": 2.75, "rough_electron_barriers_at_the_semiconductors_upper_and_lower_faces_from_the_field_in_its_middle_eV": [3.83, 3.43], "k_mesh": [4, 4, 1], "largest_force_eV_per_angstrom": 0.212, "relaxation_settled": true, "thickest_mixed_layer_angstrom": 2.8, "contact_atoms": 52, "contact_atoms_over_3.6_angstrom_from_the_semiconductors": 28, "structure_from_the_learned_potential": {"lattice_angstrom": [[5.035, 5.035, 0.0], [-5.035, 5.035, 0.0], [1.031, -1.11, 34.942]], "species": ["Ti", "Ti", "Ti", "Ti", "Ti", "Pd", "Pd", "Pd", "Pd", "Pd", "Ti", "Ti", "Ti", "Ti", "Ti", "Ti", "C", "C", "C", "C", "C", "C", "C", "C", "C", "C", "C", "C", "C", "C", "C", "C", "C", "C", "C", "C", "C", "C", "C", "C", "C", "C", "C", "C", "C", "C", "C", "C", "C", "C", "C", "C", "C", "C", "C", "C", "C", "C", "C", "C", "C", "C", "C", "C", "C", "C", "C", "C", "C", "C", "C", "C", "C", "C", "C", "C", "C", "C", "C", "C", "C", "C", "C", "C", "C", "C", "C", "C", "C", "C", "C", "C", "C", "C", "C", "C", "C", "C", "C", "C", "C", "C", "C", "C", "C", "C", "C", "C", "C", "C", "C", "C", "C", "C", "C", "C", "C", "C", "C", "C", "C", "C", "C", "C", "C", "C", "C", "C", "C", "C", "C", "C", "C", "C", "C", "C", "C", "C", "C", "C", "C", "C", "C", "C", "C", "C", "C", "C", "C", "C", "C", "C", "C", "C", "C", "C", "C", "C", "C", "C", "C", "C", "C", "C", "C", "C", "C", "C", "C", "C", "C", "C", "C", "C", "C", "Ti", "C", "Ti", "C", "C", "Ti", "Ti", "Ti", "Ti", "C", "C", "Ti", "Ti", "Ti", "Ti", "Ti", "Pd", "Pd", "Pd", "Pd", "Pd", "Ti", "Ti", "Ti", "Ti", "Ti", "Ti", "Ti", "Ti", "Ti", "Ti", "Pd", "Pd", "Pd", "Pd", "Pd", "Ti", "Ti", "Ti", "Ti", "Ti"], "cartesian_positions_angstrom": [[2.768, 5.853, -12.84], [-0.3, 6.853, -12.844], [-4.274, 4.851, -12.805], [1.67, 2.819, -12.745], [-1.276, 3.872, -12.714], [-1.292, 8.795, -11.47], [1.694, 7.862, -11.416], [0.819, 4.959, -11.398], [-0.351, 1.666, -11.314], [-2.287, 5.942, -11.262], [-0.064, 6.632, -9.484], [0.103, 9.774, -9.505], [0.066, 3.451, -9.352], [2.645, 6.306, -9.274], [-2.408, 4.187, -9.212], [2.628, 3.371, -9.149], [1.244, 7.67, -8.116], [1.248, 4.946, -8.11], [3.766, 4.946, -8.038], [-1.293, 2.589, -8.036], [1.253, 2.08, -7.968], [-3.747, 5.518, -7.952], [-1.222, 5.476, -7.917], [-1.257, 7.103, -7.876], [-2.535, 2.563, -7.198], [2.516, 5.012, -7.201], [-0.034, 2.498, -7.158], [-0.016, 0.046, -7.156], [0.028, 7.508, -7.149], [0.033, 5.066, -7.145], [-2.517, 5.134, -7.106], [-2.527, 7.47, -7.1], [0.0, 8.819, -6.281], [0.007, 3.78, -6.246], [-2.532, 3.82, -6.254], [2.504, 6.302, -6.253], [2.517, 3.747, -6.255], [-0.058, 1.272, -6.214], [0.077, 6.292, -6.203], [-2.521, 6.302, -6.13], [-1.266, 3.788, -5.362], [-1.256, 8.816, -5.364], [-3.786, 3.778, -5.36], [1.266, 3.776, -5.355], [3.752, 6.298, -5.35], [1.284, 6.292, -5.337], [1.234, 1.253, -5.314], [-1.234, 6.302, -5.305], [3.769, 5.039, -4.457], [-1.27, 2.523, -4.461], [1.271, 7.552, -4.452], [1.267, 5.037, -4.45], [-1.249, 7.569, -4.443], [1.249, 2.516, -4.449], [-1.248, 5.038, -4.445], [-3.789, 5.033, -4.446], [0.0, 0.0, -3.561], [0.0, 2.518, -3.561], [-2.518, 2.518, -3.561], [-2.518, 5.036, -3.561], [2.518, 2.518, -3.561], [2.518, 5.036, -3.561], [0.0, 5.036, -3.561], [0.0, 7.553, -3.561], [0.0, 1.259, -2.67], [0.0, 3.777, -2.67], [-2.518, 3.777, -2.67], [-2.518, 6.294, -2.67], [2.518, 3.777, -2.67], [2.518, 6.294, -2.67], [0.0, 6.294, -2.67], [0.0, 8.812, -2.67], [-3.777, 3.777, -1.78], [1.259, 1.259, -1.78], [-1.259, 1.259, -1.78], [-1.259, 3.777, -1.78], [-1.259, 6.294, -1.78], [3.777, 3.777, -1.78], [1.259, 3.777, -1.78], [1.259, 6.294, -1.78], [-3.777, 5.036, -0.89], [1.259, 2.518, -0.89], [-1.259, 2.518, -0.89], [-1.259, 5.036, -0.89], [-1.259, 7.553, -0.89], [3.777, 5.036, -0.89], [1.259, 5.036, -0.89], [1.259, 7.553, -0.89], [-2.518, 2.518, 0.0], [-2.518, 5.036, 0.0], [0.0, 0.0, 0.0], [0.0, 2.518, 0.0], [0.0, 5.036, 0.0], [0.0, 7.553, 0.0], [2.518, 2.518, 0.0], [2.518, 5.036, 0.0], [-2.518, 3.777, 0.89], [-2.518, 6.294, 0.89], [0.0, 1.259, 0.89], [0.0, 3.777, 0.89], [0.0, 6.294, 0.89], [0.0, 8.812, 0.89], [2.518, 3.777, 0.89], [2.518, 6.294, 0.89], [-1.259, 1.259, 1.78], [-1.259, 3.777, 1.78], [-3.777, 3.777, 1.78], [1.259, 1.259, 1.78], [1.259, 3.777, 1.78], [1.259, 6.294, 1.78], [-1.259, 6.294, 1.78], [3.777, 3.777, 1.78], [-1.259, 2.518, 2.67], [-1.259, 5.036, 2.67], [-3.777, 5.036, 2.67], [1.259, 2.518, 2.67], [1.259, 5.036, 2.67], [1.259, 7.553, 2.67], [-1.259, 7.553, 2.67], [3.777, 5.036, 2.67], [0.0, 0.0, 3.561], [0.0, 2.518, 3.561], [-2.518, 2.518, 3.561], [-2.518, 5.036, 3.561], [2.518, 2.518, 3.561], [2.518, 5.036, 3.561], [0.0, 5.036, 3.561], [0.0, 7.553, 3.561], [-2.514, 6.304, 4.444], [0.004, 6.302, 4.445], [-2.517, 3.771, 4.442], [0.007, 3.773, 4.446], [2.524, 3.768, 4.448], [-0.002, 1.265, 4.456], [2.515, 6.3, 4.445], [-0.006, 8.802, 4.45], [-1.248, 6.312, 5.328], [3.758, 6.294, 5.338], [-1.266, 8.796, 5.347], [-1.253, 3.764, 5.323], [1.271, 6.299, 5.341], [1.254, 8.803, 5.331], [1.274, 3.766, 5.336], [1.257, 1.269, 5.333], [-1.248, 5.046, 6.161], [-3.79, 5.035, 6.18], [3.761, 5.025, 6.22], [1.28, 5.033, 6.208], [-1.283, 2.51, 6.243], [-1.255, 7.551, 6.267], [1.269, 2.524, 6.253], [1.259, 7.55, 6.262], [-2.522, 5.045, 7.004], [0.05, 5.044, 7.037], [5.009, 5.015, 7.068], [-0.002, 2.524, 7.122], [2.506, 5.008, 7.152], [0.011, 7.544, 7.172], [-2.512, 7.532, 7.186], [-2.536, 2.535, 7.186], [-0.104, 3.865, 7.879], [-0.005, 1.195, 7.964], [-2.533, 3.892, 7.987], [-2.523, 6.208, 7.996], [-0.005, 6.229, 8.024], [0.016, 8.843, 8.065], [2.56, 3.746, 8.068], [2.522, 6.288, 8.092], [-1.251, 4.191, 8.725], [-3.781, 5.948, 8.792], [-1.266, 5.906, 8.825], [-1.213, 1.21, 8.915], [-3.723, 4.218, 8.924], [3.794, 3.812, 8.935], [1.204, 6.182, 8.962], [0.212, 2.711, 9.489], [3.9, 5.063, 9.894], [2.058, 4.183, 10.207], [0.915, 5.853, 10.347], [-3.384, 3.754, 10.358], [-0.194, 7.655, 10.415], [2.782, 6.95, 10.68], [-1.311, 4.85, 10.747], [-4.257, 5.597, 10.875], [1.378, 2.532, 11.289], [1.764, 3.651, 12.199], [3.714, 4.742, 12.371], [0.823, 5.647, 12.381], [-3.319, 3.746, 12.477], [-0.286, 2.811, 12.487], [-2.187, 6.837, 12.521], [2.75, 6.743, 13.999], [-0.202, 7.754, 14.084], [0.68, 0.668, 14.042], [-1.263, 4.799, 14.058], [1.764, 3.758, 14.319], [-0.278, 2.721, 15.635], [3.788, 4.747, 15.644], [-2.279, 6.743, 15.649], [-3.268, 3.743, 15.633], [0.747, 5.77, 15.651], [-1.268, 4.751, 17.31], [2.768, 6.77, 17.308], [1.758, 3.739, 17.292], [-4.295, 5.75, 17.312], [-0.252, 7.761, 17.314], [-2.294, 6.764, 18.88], [-3.276, 3.747, 18.884], [0.767, 5.741, 18.881], [-0.246, 2.749, 18.881], [3.765, 4.743, 18.882], [-1.271, 4.75, 20.437], [2.785, 6.773, 20.43], [1.75, 3.725, 20.436], [-4.287, 5.762, 20.444], [-0.267, 7.753, 20.419]]}, "structure_relaxed_in_r2scan": {"lattice_angstrom": [[5.035, 5.035, 0.0], [-5.035, 5.035, 0.0], [1.001, -1.342, 35.004]], "species": ["Ti", "Ti", "Ti", "Ti", "Ti", "Pd", "Pd", "Pd", "Pd", "Pd", "Ti", "Ti", "Ti", "Ti", "Ti", "Ti", "C", "C", "C", "C", "C", "C", "C", "C", "C", "C", "C", "C", "C", "C", "C", "C", "C", "C", "C", "C", "C", "C", "C", "C", "C", "C", "C", "C", "C", "C", "C", "C", "C", "C", "C", "C", "C", "C", "C", "C", "C", "C", "C", "C", "C", "C", "C", "C", "C", "C", "C", "C", "C", "C", "C", "C", "C", "C", "C", "C", "C", "C", "C", "C", "C", "C", "C", "C", "C", "C", "C", "C", "C", "C", "C", "C", "C", "C", "C", "C", "C", "C", "C", "C", "C", "C", "C", "C", "C", "C", "C", "C", "C", "C", "C", "C", "C", "C", "C", "C", "C", "C", "C", "C", "C", "C", "C", "C", "C", "C", "C", "C", "C", "C", "C", "C", "C", "C", "C", "C", "C", "C", "C", "C", "C", "C", "C", "C", "C", "C", "C", "C", "C", "C", "C", "C", "C", "C", "C", "C", "C", "C", "C", "C", "C", "C", "C", "C", "C", "C", "C", "C", "C", "C", "C", "C", "C", "C", "C", "Ti", "C", "Ti", "C", "C", "Ti", "Ti", "Ti", "Ti", "C", "C", "Ti", "Ti", "Ti", "Ti", "Ti", "Pd", "Pd", "Pd", "Pd", "Pd", "Ti", "Ti", "Ti", "Ti", "Ti", "Ti", "Ti", "Ti", "Ti", "Ti", "Pd", "Pd", "Pd", "Pd", "Pd", "Ti", "Ti", "Ti", "Ti", "Ti"], "cartesian_positions_angstrom": [[2.858, 5.996, -12.776], [-0.246, 6.964, -12.861], [-4.264, 5.029, -12.834], [1.789, 2.945, -12.843], [-1.268, 4.061, -12.801], [-1.247, 8.846, -11.436], [1.73, 8.02, -11.426], [0.854, 5.032, -11.419], [-0.203, 2.144, -11.387], [-2.323, 5.952, -11.287], [0.016, 6.924, -9.556], [0.062, 10.253, -9.7], [0.009, 3.735, -9.243], [2.603, 6.228, -9.459], [-2.59, 4.023, -9.136], [2.589, 3.456, -9.176], [1.273, 7.595, -8.037], [1.288, 5.008, -8.062], [3.775, 4.994, -8.047], [-1.305, 2.556, -8.043], [1.24, 2.11, -7.975], [-3.777, 5.481, -7.946], [-1.226, 5.435, -7.965], [-1.259, 7.107, -7.928], [-2.527, 2.542, -7.15], [2.526, 5.031, -7.17], [-0.036, 2.481, -7.154], [-0.021, 0.044, -7.154], [0.022, 7.502, -7.147], [0.035, 5.072, -7.143], [-2.516, 5.135, -7.103], [-2.524, 7.456, -7.099], [-0.002, 8.813, -6.287], [0.005, 3.778, -6.266], [-2.525, 3.81, -6.246], [2.52, 6.296, -6.23], [2.524, 3.75, -6.259], [-0.058, 1.259, -6.209], [0.06, 6.293, -6.196], [-2.521, 6.293, -6.136], [-1.257, 3.785, -5.363], [-1.255, 8.809, -5.363], [-3.785, 3.783, -5.363], [1.262, 3.768, -5.362], [3.759, 6.301, -5.333], [1.284, 6.292, -5.329], [1.232, 1.26, -5.313], [-1.237, 6.291, -5.314], [3.77, 5.036, -4.455], [-1.266, 2.528, -4.452], [1.266, 7.558, -4.454], [1.267, 5.028, -4.453], [-1.249, 7.553, -4.449], [1.251, 2.52, -4.446], [-1.25, 5.031, -4.446], [-3.789, 5.033, -4.447], [0.0, 0.0, -3.561], [0.0, 2.518, -3.561], [-2.518, 2.518, -3.561], [-2.518, 5.036, -3.561], [2.518, 2.518, -3.561], [2.518, 5.036, -3.561], [0.0, 5.036, -3.561], [0.0, 7.553, -3.561], [0.0, 1.259, -2.67], [0.0, 3.777, -2.67], [-2.518, 3.777, -2.67], [-2.518, 6.294, -2.67], [2.518, 3.777, -2.67], [2.518, 6.294, -2.67], [0.0, 6.294, -2.67], [0.0, 8.812, -2.67], [-3.777, 3.777, -1.78], [1.259, 1.259, -1.78], [-1.259, 1.259, -1.78], [-1.259, 3.777, -1.78], [-1.259, 6.294, -1.78], [3.777, 3.777, -1.78], [1.259, 3.777, -1.78], [1.259, 6.294, -1.78], [-3.777, 5.036, -0.89], [1.259, 2.518, -0.89], [-1.259, 2.518, -0.89], [-1.259, 5.036, -0.89], [-1.259, 7.553, -0.89], [3.777, 5.036, -0.89], [1.259, 5.036, -0.89], [1.259, 7.553, -0.89], [-2.518, 2.518, 0.0], [-2.518, 5.036, 0.0], [0.0, 0.0, 0.0], [0.0, 2.518, 0.0], [0.0, 5.036, 0.0], [0.0, 7.553, 0.0], [2.518, 2.518, 0.0], [2.518, 5.036, 0.0], [-2.518, 3.777, 0.89], [-2.518, 6.294, 0.89], [0.0, 1.259, 0.89], [0.0, 3.777, 0.89], [0.0, 6.294, 0.89], [0.0, 8.812, 0.89], [2.518, 3.777, 0.89], [2.518, 6.294, 0.89], [-1.259, 1.259, 1.78], [-1.259, 3.777, 1.78], [-3.777, 3.777, 1.78], [1.259, 1.259, 1.78], [1.259, 3.777, 1.78], [1.259, 6.294, 1.78], [-1.259, 6.294, 1.78], [3.777, 3.777, 1.78], [-1.259, 2.518, 2.67], [-1.259, 5.036, 2.67], [-3.777, 5.036, 2.67], [1.259, 2.518, 2.67], [1.259, 5.036, 2.67], [1.259, 7.553, 2.67], [-1.259, 7.553, 2.67], [3.777, 5.036, 2.67], [0.0, 0.0, 3.561], [0.0, 2.518, 3.561], [-2.518, 2.518, 3.561], [-2.518, 5.036, 3.561], [2.518, 2.518, 3.561], [2.518, 5.036, 3.561], [0.0, 5.036, 3.561], [0.0, 7.553, 3.561], [-2.516, 6.303, 4.446], [0.007, 6.301, 4.451], [-2.516, 3.771, 4.448], [0.005, 3.77, 4.452], [2.52, 3.769, 4.452], [-0.006, 1.265, 4.454], [2.518, 6.3, 4.452], [-0.005, 8.805, 4.454], [-1.252, 6.311, 5.33], [3.762, 6.293, 5.351], [-1.269, 8.801, 5.354], [-1.256, 3.773, 5.334], [1.275, 6.304, 5.35], [1.254, 8.804, 5.336], [1.276, 3.768, 5.346], [1.254, 1.268, 5.333], [-1.254, 5.053, 6.173], [-3.791, 5.035, 6.187], [3.759, 5.024, 6.239], [1.289, 5.038, 6.218], [-1.281, 2.512, 6.251], [-1.253, 7.55, 6.267], [1.267, 2.519, 6.257], [1.266, 7.556, 6.27], [-2.527, 5.047, 7.016], [0.051, 5.052, 7.042], [5.012, 5.018, 7.081], [-0.013, 2.536, 7.114], [2.509, 5.01, 7.178], [0.013, 7.546, 7.175], [-2.505, 7.536, 7.189], [-2.528, 2.539, 7.2], [-0.093, 3.874, 7.886], [-0.001, 1.205, 7.977], [-2.525, 3.89, 7.998], [-2.513, 6.215, 7.996], [-0.001, 6.246, 8.031], [0.018, 8.837, 8.067], [2.558, 3.736, 8.089], [2.518, 6.291, 8.117], [-1.263, 4.218, 8.735], [-3.775, 5.98, 8.789], [-1.269, 5.873, 8.835], [-1.191, 1.215, 8.948], [-3.722, 4.161, 8.912], [3.829, 3.792, 8.959], [1.197, 6.199, 8.964], [0.229, 2.805, 9.482], [3.95, 5.053, 9.91], [2.275, 3.975, 10.327], [0.959, 5.607, 10.259], [-3.411, 3.673, 10.345], [-0.201, 7.444, 10.42], [2.781, 6.826, 10.704], [-1.318, 4.741, 10.794], [-4.178, 5.571, 10.812], [1.376, 2.446, 11.386], [1.781, 3.545, 12.3], [3.773, 4.668, 12.383], [0.849, 5.53, 12.342], [-3.308, 3.616, 12.462], [-0.286, 2.716, 12.52], [-2.11, 6.772, 12.53], [2.758, 6.665, 14.023], [-0.128, 7.624, 14.074], [0.73, 0.498, 14.091], [-1.292, 4.68, 14.073], [1.76, 3.639, 14.367], [-0.248, 2.614, 15.673], [3.806, 4.647, 15.665], [-2.26, 6.648, 15.679], [-3.238, 3.653, 15.669], [0.752, 5.654, 15.673], [-1.248, 4.648, 17.334], [2.78, 6.663, 17.32], [1.775, 3.646, 17.331], [-4.265, 5.656, 17.338], [-0.23, 7.671, 17.321], [-2.246, 6.68, 18.911], [-3.274, 3.634, 18.904], [0.774, 5.66, 18.916], [-0.238, 2.638, 18.906], [3.796, 4.659, 18.926], [-1.259, 4.652, 20.454], [2.794, 6.676, 20.495], [1.785, 3.652, 20.485], [-4.27, 5.684, 20.478], [-0.234, 7.672, 20.48]]}}], "notes_on_the_results": {"notes": ["in its cell the two crystals have mixed, so the interface isn't abrupt: the barrier there is that of the mixed layer found, and not of the contact's own crystal and face, and the interface energy includes the heat of that reaction, as far as this thin cell and short search let it go", "the search could add or remove atoms at the chemical potentials given, as if from a reservoir, and the interface energy includes what that gained; had the two crystals been their only source, with pure elements left over, the same cells would give 3.14 J/m², or less if those elements reacted in turn"]}, "run_times": ["structure search with the learned potential PET-MAD (216 atoms): 2,132 s on 16 vCPUs (AMD EPYC).", "r²SCAN relaxation in our DFT code (216 atoms): 752 s on 16 vCPUs (AMD EPYC).", "r²SCAN single point in our DFT code (216 atoms): 861 s on 16 vCPUs (AMD EPYC)."]}